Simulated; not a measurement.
{"material": "amorphous Nb₇₈Ga₁₅Ti₇ oxide", "nominal_atomic_percent": {"Ga": 4.52, "Nb": 23.53, "O": 69.83, "Ti": 2.11}, "how_its_cells_were_made": "The learned potential PET-MAD-S 1.6 cooled 6 melts of about 100 atoms (starting temperature 3200 to 3700 K) at 71 to 81 K/ps, with its pressure corrected to DFT's, to 45% of their starting temperature, and then to 300 K in a few ps. VASP, in r²SCAN+rVV10 without spin, then relaxed each glass's atoms and volume at 0 K. Springs kept the hot anions from pairing. So fast a quench leaves more disorder than a real glass has, and the composition may really crystallise or unmix.", "cells": 6, "density": {"method": "The volume that VASP's r²SCAN+rVV10 gave after the learned potential's quench.", "known_error": "It was 4% from the measured density (root mean square) in 45 oxide glasses and dense films.", "caution": "Some of these results are doubtful; see the notes after them.", "g_per_cm3": 4.34, "notes_on_the_results": {"caution": ["In cell 1, 7.7% of the volume lies over 2.2 Å from any atom, where another cell of this glass has 0%. Such holes can put the density, the conductivity and the dielectric constants far under a dense film's."]}}, "thermal_conductivity": {"method": "Calculated by the harmonic theory of Allen and Feldman, in r²SCAN+rVV10 without spin, by our plane-wave PAW DFT code. That relaxed each cell's atoms again at its volume, to 0.003 eV/Å, and found its force constants by perturbation theory, at 500 eV and Γ. They were interpolated to 4×4×4 wavevectors, with the long-ranged forces of the Born charges. A mode's diffusivity sums its couplings to the others by the heat flux, and we gave that sum's delta function a Gaussian's standard deviation of 1.1 meV, which is four spacings of the lower half of the modes. The modes have Bose–Einstein statistics, and the structure is frozen at every temperature. Anharmonicity, the long free paths of sound waves, any electrons' heat and a film's interfaces are left out.", "known_error": "It usually reads low, and it failed its check on films. For about 55 bulk oxide glasses at room temperature, it gave a median 0.8 of the measured value, and 0.65 to 1.1 for eight in ten. About a quarter of those were measured as diffusivities, which we multiplied by our own heat capacities. For 19 oxide and nitride films the median was 0.8 too, but that range was 0.5 to 1.6, and it predicted the changes between one laboratory's films no better than assuming none. In–Zn and In–Ga–Zn oxides read 0.45 to 0.75, and no oxide of Hf or Zr could be checked. Other temperatures are nearly unchecked, and the cold values can be much lower still, as Si₃N₄'s was at 100 K.", "numerical_tests": "In tests on three to fourteen oxide cells each, other k-points, a higher cutoff or HSE06 moved the value at 300 K by under 2%. Twice the atoms moved Al₂O₃'s by 2%, and SiO₂'s by −1 ± 8%. VASP's force constants, with our own sum, agreed within 3% in two cells.", "cautions": ["Some of these results are doubtful; see the notes after them."], "at_300_k_w_per_m_k": 0.773, "its_standard_error_over_the_cells": 0.03, "by_cell_at_300_k_w_per_m_k": {"1": 0.686, "2": 0.777, "3": 0.824, "4": 0.756, "5": 0.727, "6": 0.871}, "thermal_diffusivity_at_300_k_mm2_per_s": 0.361, "by_temperature_w_per_m_k": {"100 K": 0.405, "150 K": 0.549, "200 K": 0.649, "250 K": 0.721, "300 K": 0.773, "400 K": 0.842, "500 K": 0.882, "600 K": 0.906}, "notes_on_the_results": {"cautions": ["In cells 5 and 6, some interpolated modes away from Γ are imaginary, and are left out."]}}, "minimum_thermal_conductivity": {"method": "Cahill and Pohl's formula, for comparison, with the speeds of sound from Voigt's averages of VASP's r²SCAN+rVV10 elastic constants. For those a learned potential proposed how the ions follow a strain.", "known_error": "For about 75 oxides and nitrides, the value at 300 K was a median 1.0 times the measured one, and 0.7 to 1.6 for eight in ten. Such cells' Young's moduli average about a fifth under the measured ones, so the speeds are probably a tenth low.", "longitudinal_and_transverse_speeds_km_per_s": [4.77, 2.65], "at_300_k_w_per_m_k": 0.87, "at_high_temperature_w_per_m_k": 0.96}, "thermodynamics": {"method": "Our harmonic sums over the same r²SCAN+rVV10 modes of our DFT code, at constant volume.", "known_error": "They weren't checked against measurements. They leave out anharmonicity, expansion, the glass transition and the configurational entropy.", "heat_capacity_j_per_g_k": {"100 K": 0.204, "150 K": 0.308, "200 K": 0.388, "250 K": 0.448, "300 K": 0.494, "400 K": 0.553, "500 K": 0.588, "600 K": 0.61}, "vibrational_entropy_at_300_k_j_per_k_and_mole_of_atoms": 19.3, "zero_point_energy_mev_per_atom": 72.1}, "vibrations": {"method": "Our sums over the same harmonic r²SCAN+rVV10 modes and Allen–Feldman diffusivities of our DFT code, with the cells pooled. A participation ratio is 1 where all atoms share a mode's energy equally.", "known_error": "They weren't checked against measurements. In four cells of various glasses, VASP's wavenumbers agreed within about 5 cm⁻¹ (root mean square). So small a cell describes the lowest band poorly, and overstates a localised mode's participation ratio.", "columns": ["per cent of the modes", "their mean diffusivity in mm²/s", "per cent of the conductivity at 300 K", "their mean participation ratio at Γ", "per cent of the infrared intensity at Γ, by the Born charges of every cell"], "by_wavenumber_per_cm": {"0 to 100": [8.6, 0.657, 21.1, 0.35, 0.9], "100 to 200": [17.5, 0.436, 27.6, 0.43, 5.1], "200 to 300": [18.3, 0.351, 21.5, 0.45, 13.1], "300 to 400": [14.2, 0.277, 11.8, 0.41, 11.9], "400 to 500": [12.4, 0.211, 6.8, 0.3, 12.9], "500 to 600": [8.3, 0.208, 3.7, 0.22, 21.4], "600 to 700": [7.5, 0.268, 3.6, 0.23, 18.7], "700 to 800": [4.4, 0.263, 1.6, 0.2, 9.8], "800 to 900": [4.6, 0.328, 1.7, 0.21, 4.2], "900 to 1000": [4.0, 0.186, 0.6, 0.13, 2.0], "1000 to 1100": [0.1, 0.052, 0.0, 0.03, 0.1]}}, "dielectric_response": {"method": "Perturbation theory in r²SCAN+rVV10 by our DFT code, on a shifted 2×2×2 mesh, with the ions' part from the harmonic modes at Γ. One soft mode can dominate that part in a cell, so these are medians over every cell.", "known_error": "These weren't themselves checked against measurements. In 356 oxide cells both constants were a median 2% above those of a method in VASP, whose static constant erred by about 25% against measured oxides. That one was 1.6 to 1.8 times too high for five of nine films with much La or Zr, and only 0.4 to 0.6 of the four highest measured constants, those of Nb₂O₅, SrTa₂O₆, LaLuO₃ and a bismuth borate.", "electronic_dielectric_constant": 4.49, "static_dielectric_constant": 22.8, "mean_born_charges_e": {"Ga": 3.6, "Nb": 6.15, "O": -2.46, "Ti": 4.95}}, "run_times": ["r²SCAN+rVV10 relaxation, perturbation theory with a field and Allen–Feldman sums in our DFT code, 6 runs (99 to 100 atoms): 576 to 1,104 s each on 16 vCPUs (AMD EPYC)."]}